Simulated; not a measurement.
{"formula": "Mg5(BO3)3F", "space_group": "Pnma", "property": "point defect", "of": {"defect": "Si on B's site", "site": ["B", "8d", 0.0743, 0.576, 0.0354]}, "method": {"name": "r²SCAN supercell at one k-point, searched from several starting structures in PBEsol, corrected for its size, and set against HSE06's band edges", "program": "VASP 6.6.1, with our DFT code for the band edges and the permittivity, and pydefect 0.10.1 for the correction", "known_error": "Twenty donors' levels were 0.15 eV from measured ones on average, but the seven deeper than 0.1 eV were 0.4 off and the worst 1.4; formation energies were 0.5 eV off for Schottky and Frenkel pairs, nearly all in halides, and a like calculation of neutral oxygen vacancies was 0.8 eV off."}, "notes": ["Charges from +1 to −1 were calculated, in a supercell of 144 atoms whose images lie 9.1 Å apart. There, at one mean-value k-point, away from Γ, VASP relaxed twelve defect structures with PBEsol, and then, with r²SCAN, the best at each charge that the defect held. A relaxation stops, often at its first step in the second functional, once it is predicted to gain under 4 meV more in the first or 8 meV in the second, and that gain is counted. One that runs out of steps may have up to 50 meV left. The size correction (after Kumagai and Oba) uses a static permittivity of 6.5 to 7.2 by axis. Of two sites it is on the one that is lowest at a charge of +1, by 0.90 eV in PBEsol. Its other charges were started only there, and on another site its levels may differ.", "The remaining notes are on the crystal's structure and ground state.", "The gap in r²SCAN is typically 20 to 30% too narrow, by our tests."], "caution": "Some of these results are doubtful; see the notes after them.", "values": {"host_band_gap_eV": 7.27, "stable_charges": [1, -1], "transition_levels": [{"charges": "+1/-1", "above_valence_band_eV": 5.3, "below_conduction_band_eV": 1.97}], "formation_energy_with_fermi_level_at_valence_band_top_eV": {"+1": -2.9, "0": 2.91, "-1": 7.71}, "formation_energy_with_fermi_level_in_mid_gap_eV": 0.74, "growth_for_these_energies": {"favours_the_defect": "most", "chemical_potentials_from_elements_at_0_K_eV": {"Si": -0.51, "B": -0.12}, "in_equilibrium_with": ["solid B₆O from the Materials Project", "solid MgO from the Materials Project", "solid Mg₂SiO₄ from the Materials Project", "solid Mg₅Si₂O₈F₂ from the Materials Project"]}, "capture_of_a_carrier": {"charge_before": -1, "captures": "hole", "zero_phonon_line_eV": 4.8, "relaxation_energy_eV": 1.78, "mean_phonon_energy_meV": 103, "huang_rhys_factor": 17.2, "classical_barrier_to_nonradiative_capture_eV": 1.29, "emission_peak_if_radiative_eV": 3.03, "emission_width_at_300_K_eV": 1.03}}, "structure": {"cell": {"a": 10.046, "b": 14.822, "c": 4.528}, "sites": [["Mg", "4c", 0.0808, 0.25, 0.0027], ["Mg", "8d", 0.1312, 0.0571, 0.4996], ["Mg", "8d", 0.1515, 0.6487, 0.4891], ["B", "4c", 0.2223, 0.25, 0.4538], ["B", "8d", 0.0743, 0.576, 0.0354], ["O", "4c", 0.2537, 0.25, 0.7486], ["O", "8d", 0.0079, 0.1352, 0.8112], ["O", "8d", 0.0542, 0.5546, 0.7431], ["O", "8d", 0.1845, 0.5455, 0.194], ["O", "8d", 0.2007, 0.171, 0.2975], ["F", "4c", 0.4427, 0.25, 0.1849]], "relaxed_in": "r²SCAN", "starting_structure": "a calculated one from the Materials Project"}, "ground_state": {"method": "r²SCAN", "program": "our DFT code", "energy_above_hull_meV_per_atom": 0, "magnetic_order": "none"}, "notes_on_the_results": {"notes": ["Aligned by the mean electrostatic potential, HSE06's valence-band top lies 0.90 eV below r²SCAN's, and its conduction-band bottom 0.21 eV above r²SCAN's, whose gap is 6.15 eV with the supercell's settings. Unless it is said below, a deep level stays put while those edges move, so its depth changes by that edge's shift.", "The level (+1/−1) takes more than one electron at once (negative U), and there the charge 0 lies 0.50 eV higher.", "At a charge of +1, it has 4 O at 1.60 to 1.73 Å, where B had 3 O at 1.39 Å, and lies 0.4 Å off the site. At a charge of −1, it has 3 O at 1.60 to 1.67 Å and 1 B at 1.95 Å, where B had 3 O at 1.39 Å, and lies 0.4 Å off the site.", "At a charge of −1 the defect can capture a hole from the valence-band top, which frees 4.80 eV. The atoms then move, by 2.0 amu^½ Å in mass-weighted distance, and give 1.78 eV to phonons, so the emission peaks at 3.03 eV. Of that relaxation, 0.36 eV is the correction for the cell's size, mostly for the ions' polarisation beyond it. The motion and its forces are only those within the cell. By the forces that set off that motion, the phonons' mean energy is 103 meV, and so the Huang–Rhys factor is 17. That makes the band 1.01 eV wide at half its height in the cold, and 1.03 eV at 300 K. The two states' parabolas cross 1.3 eV up, which is the classical barrier to capture without light. Any error in HSE06's gap passes into these energies. This capture is at the level (0/−1), 4.80 eV above the valence-band top and 2.47 eV below the conduction-band bottom. That isn't among the levels above, since the state at a charge of 0 misses being stable by 0.50 eV where it comes nearest. In that state, with one unpaired electron and 77% of the atoms' spin on one Si, two O and one B, it has 3 O at 1.60 to 1.63 Å, where B had 3 O at 1.39 Å, and lies 0.4 Å off the site. Stiff modes rule the phonons' mean energy, so the Huang–Rhys factor is a lower bound. The hole is taken from its band's edge, though by this method it first traps itself in this crystal, by 0.96 eV, which would lower the zero-phonon line by as much. In our tests in GaN, this method's emission peaks were 0.15 to 0.9 eV too low.", "F₂ and O₂ are taken as no richer than at 1000 K and 1 bar, and all else is at 0 K. With the Fermi level less than 2.90 eV above the valence-band top its energy is below zero, so it would form until it had pushed the Fermi level back. The supercell's shape and volume were held, and the strain around this Si reaches its images, so the formation energies may be too high or too low.", "Only the nearest neighbours are listed, so longer bonds may be left out. HSE06 often makes so wide a gap too narrow, by a few tenths of an eV or, in the widest, by over 2 eV, so levels may lie further from one edge or both than is given, and one just inside the true gap may be missed. The edges' error also passes into the formation energies of charged states, and of those with a shallow or localised carrier."]}, "run_times": {"this_property": ["Our DFT code, r²SCAN single point (72 atoms, 16 k-points): 11 s on 16 vCPUs (AMD EPYC).", "Our DFT code, HSE06 single point with band energies (72 atoms, 8 k-points, bands at 1 k-point): 3.1 min on 32 vCPUs (AMD EPYC).", "Our DFT code, r²SCAN single point with band energies (72 atoms, 32 k-points, bands at 4 k-points): 20 s on 16 vCPUs (AMD EPYC).", "Our DFT code, r²SCAN DFPT Γ-point phonons, permittivity and Born charges with their ground state (72 atoms, 16 k-points, further k-points of its own for the field's response): 5.1 min on 16 vCPUs (AMD EPYC).", "pydefect, finite-size charge corrections, 12 runs: 2 to 4 s each on 4 vCPUs (AMD EPYC), summing to 38 s.", "Its runs, timed or not, include those on the perfect crystal, and any on an element, but not those behind its hull of competing phases."]}}